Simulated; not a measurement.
{"formula": "Ba2FeWO6", "space_group": "Immm", "property": "altermagnetism and spin splitting", "method": {"name": "r²SCAN+U (U = 2.5 eV on Fe and 3 eV on W)", "program": "dft", "known_error": "Its classing of a given order agreed with a second analysis for all 137 antiferromagnets in our tests, so it is as sure as the calculated order and structure."}, "notes": ["These values belong to the calculated collinear order, which may well not be the real one, and another order would have others.", "The values leave out spin–orbit coupling.", "The remaining notes are on the crystal's structure and ground state.", "In our tests on oxides, the gap in r²SCAN with a U missed measured ones by 0.5 eV on average, and was about as often too wide as too narrow.", "r²SCAN+U can choose the wrong magnetic order, or give one to a crystal that really has none.", "With a U, an order of the d orbitals can distort a crystal far more than it really does."], "caution": "The crystal's structure or ground state is in some doubt; see the notes after the results.", "structure": {"cell": {"a": 5.702, "b": 5.781, "c": 8.249}, "sites": [["Ba", "4i", 0, 0, 0.2481], ["Fe", "2b", 0, 0.5, 0.5], ["W", "2d", 0.5, 0, 0.5], ["O", "4j", 0.5, 0, 0.2664], ["O", "8n", 0.2391, 0.2638, 0]], "relaxed_in": "r²SCAN+U (U = 2.5 eV on Fe and 3 eV on W)", "starting_structure": "a measured one from the Crystallography Open Database"}, "values": {"is_altermagnet": false, "largest_spin_moment_within_a_sphere_μB": 3.51}, "measured": ["Measured on Ba2FeWO6 (I4/m): ordered moment 3.49 μB (for Fe, 10 K, neutron powder diffraction)."], "ground_state": {"method": "r²SCAN+U", "program": "dft", "energy_above_hull_meV_per_atom": 0, "magnetic_order": "antiferromagnetic"}, "notes_on_the_results": {"notes": ["In the calculated order, spins are opposed in all of the Fe–Fe pairs at 5.70 Å and in 2/5 at 5.79 Å. The real crystal's pattern can be another.", "It isn't an altermagnet, since a translation takes one spin's atoms to the other's, which makes the two spins' bands the same at every k-point. None of the orders that were searched is one.", "The remaining notes are on the crystal's structure and ground state.", "The crystal's structure is within 0.1 Å of space group Fm-3m.", "The crystal's relaxation began in space group Fm-3m with 10 atoms in the primitive cell, and didn't keep that symmetry.", "The lowest calculated mixture of competing phases rests on the fitted energy of Fe, with which that metal's compounds are usually off by 0.1 eV for each of its atoms, and seldom by over 0.3. Alloys and other metal-rich compounds of Fe are left out in r²SCAN+U, and one of them might lower the mixture."]}}